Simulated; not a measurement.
{"stack": "SiO₂ on Si(001) (model 4)", "model": "The clean cell has 280 atoms and is 11.5 × 11.5 Å in the plane. It repeats 18 Å of Si and 16 Å of amorphous SiO₂, with no vacuum. In the plane the Si has r²SCAN's lattice constant (a = 5.444 Å). The film is one small, fully bonded network of about 2.2 g/cm³, which stands in for the glass. The channel's atoms with one, two and three bonds to O number 1, 5 and 6 at interface 1, and 3, 2 and 6 at interface 2. The cell is one of 48 networks that were annealed by switching bonds under a model of springs, with six H atoms on chosen sorts of site. The learned potential PET-MAD relaxed the lowest, and r²SCAN chose among eight for a low energy, a clean gap, a small field in the channel and a usual density. The cell was aged until 47 anneals and pushes with PET-MAD proposed nothing that r²SCAN put 0.01 eV lower. r²SCAN then relaxed its atoms and its period. A real interface has many local structures, and this is only one.", "method": "Plane-wave PAW DFT, with waves that fade out about a cutoff of 510 eV and end at 561, the one k-point (¼, ¼, ¼) and 0.01 eV of Gaussian smearing. The meta-GGA r²SCAN and the screened hybrid HSE06 each relaxed all the atoms, at a fixed lattice. A layer's band edges are calculated apart, in the same functional on a k-mesh, and lined up by the potential at its inner atoms. They are the bulk material's, and lack a thin layer's confinement, though a monolayer's are those of the lone sheet. A crystal's have r²SCAN's shift from spin–orbit coupling, which nothing else has, and a glass's lie in the tails of its bands. The edges of Si are its own crystal's, unstrained, over the whole zone and with r²SCAN's shift from spin–orbit coupling. The edges of amorphous SiO₂ are the mean highest filled and lowest empty levels of 6 bulk cells of about 110 atoms, less any on an atom that lacks a bond. They lie in its bands' tails, lack spin–orbit coupling, and in HSE06 scatter by 0.03 and 0.02 eV. Learned potentials quenched those cells, which were picked from more for a low energy and a wide gap, and DFT relaxed them.", "known_errors": "Against 36 measured valence offsets at insulators, HSE06 was 0.73 eV off on average (36% of their size), mostly too low. That missed our marks, but beat predicting no change between like cases. Against 21 measured barriers for electrons, counted from either edge of the channel, HSE06 was 0.62 eV off on average (19% of their size). That missed our marks, but beat predicting no change between like cases. Laboratories differ by over 1 eV on several of these pairs, and many samples have an interlayer that these stacks lack. This stack's HSE06 barrier for holes from Si into amorphous SiO₂, as a mean over its interfaces, is 0.81 eV (18%) under the median of 4 laboratories' measurements. This stack's HSE06 barrier for electrons from the valence edge of Si into amorphous SiO₂, as a mean over its interfaces, is 0.43 eV (10%) under the median of 2 laboratories' measurements. So small an interface with a glass has a dipole of its own: over the unstrained models of SiO₂ on Si(001), HSE06's barrier for holes runs from 3.4 to 4.1 eV, a range of 18%. G₀W₀'s edges aren't shown to be better than the hybrids'. It has no vertex terms or vibrations, its gap of Si is 1.41 eV, or 26% over the 1.12 measured at room temperature, and a start from r²SCAN made seven crystals' gaps 6 to 15% narrower.", "band_offsets": [{"at": "interface 1, Si(001) under SiO₂", "from": "Si", "into": "amorphous SiO₂", "barrier for holes, eV": {"HSE06": 3.39, "HISS": 3.86, "TASK": 3.24, "r²SCAN": 2.8}, "barrier for electrons, eV": {"HSE06": 2.96, "HISS": 3.27, "TASK": 4.25, "r²SCAN": 2.81}}, {"at": "interface 2, Si(001) under SiO₂", "from": "Si", "into": "amorphous SiO₂", "barrier for holes, eV": {"HSE06": 3.94, "HISS": 4.46, "TASK": 3.76, "r²SCAN": 3.35}, "barrier for electrons, eV": {"HSE06": 2.4, "HISS": 2.67, "TASK": 3.73, "r²SCAN": 2.25}}], "layers": [{"material": "Si", "heights_angstrom": [0.0, 18.4], "bulk_gap_eV": {"HSE06": 1.13, "HISS": 1.41, "TASK": 1.0, "r²SCAN": 0.76}, "the edges' shifts by G₀W₀ from HSE06, in the bulk crystal, eV": {"valence": -0.55, "conduction": -0.27}, "HSE06's slope of an electron's energy along z, eV/nm, by a fit that is drawn towards zero where the sites scatter": -0.07}, {"material": "amorphous SiO₂", "heights_angstrom": [18.4, 34.8], "bulk_gap_eV": {"HSE06": 7.47, "HISS": 8.54, "TASK": 8.5, "r²SCAN": 6.36}, "HSE06's slope of an electron's energy along z, eV/nm, by a fit that is drawn towards zero where the sites scatter": -0.25}], "this_cell's_own_gap_at_its_k_point_eV": {"HSE06": 1.85, "HISS": 2.14, "TASK": 1.76, "r²SCAN": 1.46}, "structure_in_HSE06": {"lattice_angstrom": [[11.549, 0.0, 0.0], [0.0, 11.549, 0.0], [0.655, -0.023, 34.778]], "symbols": ["Si", "Si", "Si", "Si", "Si", "Si", "Si", "Si", "Si", "Si", "Si", "Si", "Si", "Si", "Si", "Si", "Si", "Si", "Si", "Si", "Si", "Si", "Si", "Si", "Si", "Si", "Si", "Si", "Si", "Si", "Si", "Si", "Si", "Si", "Si", "Si", "Si", "Si", "Si", "Si", "Si", "Si", "Si", "Si", "Si", "Si", "Si", "Si", "Si", "Si", "Si", "Si", "Si", "Si", "Si", "Si", "Si", "Si", "Si", "Si", "Si", "Si", "Si", "Si", "Si", "Si", "Si", "Si", "Si", "Si", "Si", "Si", "Si", "Si", "Si", "Si", "Si", "Si", "Si", "Si", "Si", "Si", "Si", "Si", "Si", "Si", "Si", "Si", "Si", "Si", "Si", "Si", "Si", "Si", "Si", "Si", "Si", "Si", "Si", "Si", "Si", "Si", "Si", "Si", "Si", "Si", "Si", "Si", "Si", "Si", "Si", "Si", "Si", "Si", "Si", "Si", "Si", "Si", "H", "O", "O", "H", "Si", "H", "O", "H", "Si", "H", "O", "H", "Si", "Si", "Si", "Si", "Si", "Si", "Si", "Si", "Si", "Si", "Si", "Si", "Si", "Si", "Si", "Si", "Si", "Si", "Si", "Si", "Si", "Si", "Si", "Si", "Si", "Si", "Si", "Si", "Si", "Si", "Si", "Si", "Si", "Si", "Si", "Si", "Si", "Si", "Si", "Si", "Si", "Si", "Si", "Si", "Si", "O", "O", "O", "O", "O", "O", "O", "O", "O", "O", "O", "O", "O", "O", "O", "O", "O", "O", "O", "O", "O", "O", "O", "O", "O", "O", "O", "O", "O", "O", "O", "O", "O", "O", "O", "O", "O", "O", "O", "O", "O", "O", "O", "O", "O", "O", "O", "O", "O", "O", "O", "O", "O", "O", "O", "O", "O", "O", "O", "O", "O", "O", "O", "O", "O", "O", "O", "O", "O", "O", "O", "O", "O", "O", "O", "O", "O", "O", "O", "O", "O", "O", "O", "O", "O", "O", "O", "O", "O", "O", "O", "O", "O", "O", "O", "O", "O", "O", "O", "O", "O", "O", "O", "O", "O"], "positions_angstrom": [[10.49, 4.2, 0.95], [10.66, 0.26, 27.86], [6.13, 10.0, 25.57], [1.31, -0.01, 0.81], [1.39, 10.55, 21.36], [10.35, 5.79, 18.94], [11.7, 1.75, 21.36], [5.01, 2.62, 32.26], [10.5, 0.01, 0.25], [1.94, 9.69, 2.2], [1.99, 5.72, 2.25], [6.0, 9.55, 2.04], [1.87, 1.95, 2.04], [5.86, 5.29, 2.32], [5.97, 2.19, 2.19], [9.88, 9.45, 2.4], [9.95, 5.9, 2.38], [9.83, 2.26, 2.04], [0.2, 9.63, 3.77], [0.22, 5.75, 3.78], [0.09, 1.92, 3.55], [4.0, 9.6, 3.37], [3.92, 5.63, 3.59], [7.84, 9.51, 3.54], [3.91, 1.88, 3.35], [7.88, 5.72, 3.51], [7.93, 1.94, 3.46], [0.15, 3.77, 5.0], [0.2, 7.69, 5.06], [3.98, 7.67, 4.8], [0.16, 0.05, 4.99], [4.0, 11.52, 4.77], [3.92, 3.7, 4.9], [7.91, 3.81, 4.9], [7.81, 7.62, 4.91], [7.89, 11.52, 4.81], [2.08, 3.75, 6.33], [2.15, 7.68, 6.32], [5.88, 7.65, 6.22], [2.13, 11.54, 6.25], [5.93, 11.54, 6.15], [5.91, 3.78, 6.19], [9.77, 3.81, 6.32], [9.74, 7.66, 6.28], [9.75, 11.53, 6.27], [2.11, 9.62, 7.64], [2.11, 5.72, 7.63], [5.91, 9.61, 7.55], [2.11, 1.86, 7.68], [5.9, 5.71, 7.56], [5.93, 1.88, 7.58], [9.76, 9.59, 7.61], [9.77, 5.74, 7.64], [9.75, 1.88, 7.65], [11.7, 9.58, 8.96], [11.71, 5.73, 8.96], [11.7, 1.87, 8.99], [4.04, 9.61, 8.99], [4.02, 5.71, 8.99], [7.82, 9.58, 8.94], [4.04, 1.9, 8.99], [7.82, 5.74, 8.94], [7.83, 1.89, 8.98], [11.7, 3.81, 10.33], [11.71, 7.65, 10.32], [4.03, 7.65, 10.33], [11.67, 11.49, 10.33], [4.04, 11.54, 10.35], [4.03, 3.82, 10.37], [7.84, 3.84, 10.32], [7.83, 7.65, 10.3], [7.83, 11.49, 10.3], [2.08, 3.81, 11.69], [2.09, 7.62, 11.67], [5.94, 7.64, 11.71], [2.07, 11.5, 11.65], [5.96, 11.53, 11.71], [5.96, 3.84, 11.73], [9.76, 3.85, 11.68], [9.76, 7.65, 11.66], [9.73, 11.51, 11.67], [2.1, 9.56, 12.99], [2.09, 5.72, 13.08], [5.92, 9.58, 13.02], [2.04, 1.87, 13.0], [5.97, 5.74, 13.13], [6.02, 1.91, 13.07], [9.76, 9.57, 13.0], [9.77, 5.76, 13.08], [9.7, 1.91, 13.01], [11.72, 9.59, 14.31], [11.7, 5.77, 14.44], [11.61, 1.89, 14.31], [3.99, 9.5, 14.37], [4.02, 5.69, 14.46], [7.84, 9.61, 14.35], [4.03, 1.8, 14.26], [7.9, 5.78, 14.53], [7.89, 2.0, 14.55], [11.6, 3.78, 15.71], [11.7, 7.75, 15.76], [3.98, 7.63, 15.81], [11.69, 11.52, 15.65], [4.05, 11.45, 15.64], [3.97, 3.65, 15.66], [8.0, 3.94, 16.06], [7.83, 7.78, 15.79], [7.93, 11.5, 15.72], [9.37, 4.55, -1.1], [1.92, 2.92, 23.59], [5.91, 7.61, 17.15], [11.68, 3.15, 31.46], [10.49, 9.04, 26.33], [3.95, 5.72, 20.85], [0.92, 7.06, 25.5], [7.19, 4.22, 32.96], [9.95, 3.96, 17.4], [5.59, 9.18, 18.85], [5.96, 6.27, 17.79], [10.37, 10.72, 36.19], [10.59, 1.47, 35.34], [2.09, 0.04, -0.44], [3.63, 0.77, 22.26], [4.99, 0.38, 22.63], [5.22, 2.41, 25.91], [5.46, 3.28, 26.22], [10.36, 9.26, 21.72], [10.16, 9.62, 20.32], [6.88, 7.48, 31.5], [7.09, 6.87, 30.79], [7.56, 2.42, 21.13], [2.44, 9.42, 18.77], [5.43, 3.11, 17.4], [4.94, 11.13, 32.74], [2.04, 7.71, 17.16], [1.49, 7.7, 1.09], [0.96, 0.47, 30.34], [9.84, 2.22, 18.98], [5.98, 0.04, 16.98], [9.78, 8.14, 17.06], [4.58, 2.8, 20.35], [5.51, 1.11, 26.81], [9.84, 11.26, 17.06], [1.8, 4.2, -1.52], [6.32, 7.58, 21.3], [6.17, 11.21, 0.38], [6.23, 7.72, 0.58], [2.53, 9.77, 31.6], [9.21, 10.31, 33.14], [8.76, 10.26, 24.09], [9.27, 1.39, 23.21], [2.6, 6.58, 28.0], [5.91, 7.02, 32.7], [1.32, 3.95, 0.81], [10.06, 6.26, 26.91], [7.24, 5.58, 25.64], [2.1, 0.29, 16.86], [11.92, 4.63, 28.63], [10.65, 7.71, 1.1], [7.31, 10.63, 30.74], [6.44, 8.91, 28.27], [6.74, 3.76, 30.15], [2.87, 7.21, 32.89], [2.85, 5.98, 23.6], [2.94, 0.72, 28.2], [8.44, 4.17, 23.32], [5.39, 7.54, 24.26], [1.85, 5.88, 18.57], [9.14, 7.5, -0.6], [7.82, 1.35, 28.75], [2.01, 3.36, 16.83], [0.93, 2.3, 26.51], [3.35, 9.43, 28.7], [5.73, 5.91, 28.12], [9.29, 6.44, 21.69], [11.63, 1.56, 31.15], [8.44, 2.37, 19.79], [6.16, 8.03, 33.94], [6.77, 4.0, 17.18], [10.43, 10.39, 27.17], [11.27, 1.28, 26.77], [5.48, 11.1, 34.25], [4.0, 9.27, 19.14], [8.09, 10.8, 34.21], [1.63, 5.62, 28.86], [9.17, 0.27, 24.35], [1.65, 9.46, 20.19], [5.33, 11.36, 25.86], [9.92, 7.83, 27.24], [0.91, 0.45, 20.79], [2.75, 10.94, 22.16], [8.46, 4.18, 33.94], [6.14, 5.13, 26.76], [2.11, 6.56, 26.48], [3.58, 10.26, 32.72], [4.13, 6.1, 28.13], [3.04, 1.77, 23.4], [6.55, 7.3, 28.24], [3.1, 6.34, 22.06], [2.28, 1.58, 27.02], [9.83, 9.7, 17.59], [5.05, 8.87, 25.12], [4.2, 6.46, 24.38], [8.65, 5.7, 26.39], [1.55, 6.85, 24.04], [5.41, 6.38, 20.7], [4.53, 1.1, 32.35], [6.23, 6.32, 35.89], [8.01, 1.28, 22.19], [2.31, 1.09, 29.66], [8.66, 10.57, 31.63], [10.35, 7.64, 21.89], [5.44, 2.97, 30.74], [2.56, 4.4, 23.77], [1.32, 10.81, 31.36], [6.74, 6.93, 24.93], [4.53, 1.02, 28.11], [6.07, 10.64, 18.32], [7.64, 2.91, 29.14], [2.01, 8.3, 32.04], [11.98, 8.58, 25.83], [0.38, 6.0, 19.25], [9.57, 9.25, 25.03], [9.65, 5.54, 20.38], [6.88, 1.16, 35.7], [6.03, 10.54, 31.71], [7.36, 4.45, 24.49], [6.33, 2.87, 33.19], [1.06, 2.64, 24.94], [1.98, 4.34, 18.12], [0.71, 3.61, 27.43], [2.04, 1.83, 17.41], [7.7, 3.83, 21.93], [4.87, 9.25, 28.25], [2.91, 7.69, 34.42], [10.58, 5.46, 28.21], [9.31, 2.9, 23.81], [3.91, 3.65, 32.82], [3.41, 9.73, 30.27], [2.47, 8.11, 28.5], [6.57, 3.74, 36.48], [5.69, 7.97, 22.74], [1.0, 2.82, 22.23], [4.36, 7.12, 32.28], [6.03, 2.25, 20.74], [6.32, 8.82, 20.26], [7.22, 9.52, 29.55], [11.77, 9.87, 22.26], [9.55, 8.73, 33.19], [7.01, 1.07, 27.4], [8.44, 7.33, 35.07], [7.18, 10.15, 24.36], [9.75, 7.2, 18.38], [11.63, 11.49, 29.11], [9.9, 0.71, 18.35], [6.98, 9.54, 26.89], [2.21, 5.74, 32.84], [11.66, 3.91, 30.04], [7.82, 7.06, 21.5], [10.07, 6.13, 33.31], [9.34, 0.95, 28.46], [10.6, 11.08, 33.56], [9.32, 5.49, 23.01], [4.13, 4.14, 21.14], [6.25, 5.51, 33.18], [5.95, 1.58, 17.49], [7.28, 0.52, 30.01], [2.7, 10.69, 27.93], [2.14, 10.89, 18.17], [3.61, 1.59, 20.82], [11.03, 2.46, 20.07], [10.6, 1.14, 22.36], [6.18, 5.07, 29.4], [1.46, 3.34, 32.32], [4.64, 3.29, 18.81], [7.65, 4.25, 31.4], [10.46, 3.66, 32.38], [3.11, 6.1, 19.55], [11.17, 6.11, 25.72], [9.11, 9.87, 22.57]]}, "run_times": ["r²SCAN relaxation (280 atoms): 58 s on 16 vCPUs (AMD EPYC).", "r²SCAN single point with a search for lower states in the DFT code (280 atoms): 129 s on 16 vCPUs (AMD EPYC).", "HSE06 relaxation (280 atoms): 356 s on 16 vCPUs (AMD EPYC).", "HSE06 single point with a search for lower states in the DFT code (280 atoms): 40 s on one H100.", "HISS single point with a search for lower states in the DFT code (280 atoms): 61 s on one H200.", "TASK single point with a search for lower states in the DFT code (280 atoms): 126 s on 16 vCPUs (AMD EPYC)."]}